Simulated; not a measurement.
{"material": "amorphous SiO₂/largely crystalline HfO₂ with an oxide layer of Cs, at 3.6×10¹⁴ cations/cm²", "family": "thinner and thicker dipole layers between amorphous silica and largely crystalline hafnia", "design": {"dopant": "Cs", "codopant": null, "share": 50, "cations": 4}, "added_cations_1e14_per_cm2": {"Cs": 3.63}, "method": "Learned potentials made this structure. NEP89 quenched the two films, and PET-MAD relaxed them, and then, with every mass set to 25 u, melted the middle of the stack at 5000 K, held it at 3200 K for 4.5 ps, cooled it to 1400 K in 9 ps and then to 100 K, and relaxed it. r²SCAN at 500 eV (PAW, Γ point, dipole correction) then relaxed it for up to 12 steps, towards 0.12 eV/Å. Atoms tagged 0 stayed where the potentials put them, and those tagged 2 moved as one body. The undoped stacks' and crystalline oxides' values were calculated beforehand in the DFT code, with the same PAW files. A threshold shift is the vacuum step of a blank, which is the same stack with a layer of HfO₂, less this stack's. The blank's layer has as many cations as this one. What HSE06 adds to the blank is taken from a blank with eight. No cell was tested for whether bonds still join the silica to the hafnia.", "check_against_measurements": "At this dose the method failed its check. With La, Al and Y, mean shifts from the blank were 0.165 V off, where predicting no shift gives 0.166, though the three came out in the measured order. From the stack with no layer, which wasn't the check's zero, they were 0.05 V off. The measured values were interpolated or scaled from other doses, and the other elements and quantities are unchecked at this one. No measured shift was compared for Cs.", "limits": "There is no silicon channel, gate metal or fixed charge, and the layer was put at the interface by hand. The potentials have no explicit long-range electrostatics. PET-MAD's energies favour large dipoles more than r²SCAN's do, so it probably exaggerates differences between layers. The slab's free faces can set its gap. The melt's height is fixed by an assumed volume for each oxide, which the added thickness mostly repeats.", "note": "This is one small glass. Its step scatters from glass to glass by 0.6 to 1.2 V, depending on the layer, so only the mean of many is a prediction. A state's shares are as the DFT code divides it among the atoms, and another division would give other shares.", "zero_of_the_shifts": "The blank only adds HfO₂ to HfO₂, which should shift nothing, yet its vacuum step lies 0.21 ± 0.05 V from that of the stack with no layer, for an unknown cause. So the zero of these shifts is unsure by about that much, and those from the blank were mostly more negative than the measured ones.", "threshold_shift_of_all_cells_V": {"mean": -1.535, "standard_error": 0.116, "cells": 126, "mean_from_the_stack_with_no_layer": -1.317}, "r2SCAN": {"vacuum_step_hafnia_less_silica_eV": 0.981, "slab_gap_eV": 2.81, "highest_filled_state_shares": {"O": 0.95, "Si": 0.0, "Hf": 0.05, "Cs": 0.0}, "lowest_empty_state_shares": {"O": 0.73, "Si": 0.26, "Hf": 0.0, "Cs": 0.02}, "threshold_shift_V": -2.596, "largest_force_left_eV_per_angstrom": 0.597, "dopants": {"Cs": {"effective_coordination_number": 7.2, "oxygen_bond_angstrom": 3.187, "share_of_its_oxygens_on_Si": 0.81, "share_of_its_oxygens_on_Hf": 0.37}}, "Si_O_Si_bridges": 43, "oxygens_on_one_Si": 10, "O_O_bonds": 0}, "structure_from_the_learned_potentials": {"cell_angstrom": [10.5, 10.5, 28.0], "elements": "O O Si O O O O Si O O O Si O O O Si O Si Si O O O O O O O Si O Si Si O O O Si O O Si O Si O Si O O O O Si O O Si O Si O O O O Si O O Si O O Si Si O O Si Si O Si Si O O O O Hf O O O O O O O O O Hf Hf O Hf Hf O O Hf O Hf O O O Hf O Hf Hf O O O O O O Hf Hf O O O Hf Hf O O Hf O Hf O O Hf O O O Hf O O O O Hf Hf O Hf O O O Hf O O O O Hf Hf Cs Cs Cs Cs O O", "tags": "100010011000011001001011001001101010111110011001111100111000010011110011221211122212221211122112112121212221221112121211222212211112221121112121111111", "positions_angstrom": [[6.463, 9.005, 9.733], [10.329, 9.98, 5.273], [3.38, 1.358, 5.976], [6.757, 5.049, 8.17], [0.807, 10.135, 9.799], [6.169, 8.656, 5.473], [4.841, 9.188, 7.655], [3.596, 8.326, 11.804], [5.766, 3.642, 12.979], [3.032, 5.545, 5.048], [8.821, 7.913, 5.349], [7.364, 7.682, 6.016], [7.902, 3.769, 6.201], [8.22, 6.978, 10.07], [2.747, 1.898, 9.902], [0.332, 0.782, 6.092], [10.494, 8.426, 7.381], [4.099, 1.999, 8.998], [10.331, 9.633, 8.471], [9.469, 2.91, 8.197], [9.406, 4.586, 10.406], [4.723, 3.605, 8.797], [5.552, 5.265, 10.693], [5.072, 0.745, 9.446], [10.488, 4.592, 6.493], [1.016, 7.548, 5.082], [10.224, 3.549, 9.49], [3.54, 8.05, 5.71], [9.413, 3.357, 6.637], [6.508, 4.394, 11.758], [1.675, 0.89, 11.969], [0.295, 0.471, 7.695], [0.239, 2.259, 10.318], [10.304, 8.426, 5.751], [3.621, 9.74, 12.641], [1.853, 0.997, 5.656], [0.767, 7.535, 12.785], [5.177, 2.412, 15.417], [2.832, 0.561, 13.094], [6.564, 1.173, 13.688], [1.396, 1.073, 10.405], [9.912, 2.078, 5.769], [6.963, 6.157, 5.713], [6.914, 3.373, 10.469], [0.947, 4.515, 8.969], [3.625, 4.202, 5.814], [1.872, 6.428, 7.214], [4.527, 7.241, 12.433], [7.741, 8.22, 9.146], [3.913, 8.876, 10.213], [6.024, 4.327, 9.427], [2.02, 7.749, 11.742], [3.558, 1.579, 7.583], [3.666, 2.724, 5.125], [3.928, 1.804, 13.094], [5.002, 9.576, 9.254], [2.089, 0.444, 14.49], [4.324, 0.111, 5.509], [2.386, 6.914, 5.73], [5.187, 4.408, 6.182], [7.48, 7.823, 7.616], [8.908, 5.953, 11.151], [4.714, 9.126, 6.054], [2.556, 3.998, 7.038], [7.748, 5.368, 12.173], [9.143, 4.15, 16.071], [5.328, 2.215, 13.824], [10.107, 6.698, 11.892], [6.7, 4.818, 6.559], [1.29, 4.928, 7.449], [8.294, 3.282, 14.983], [8.908, 9.376, 9.162], [6.386, 5.855, 22.888], [1.136, 8.609, 21.127], [0.39, 10.046, 15.058], [1.128, 5.881, 20.936], [1.127, 6.596, 14.053], [9.411, 0.676, 14.375], [8.192, 4.17, 17.393], [4.64, 8.611, 21.115], [4.638, 0.636, 20.93], [6.386, 0.605, 22.883], [9.387, 5.673, 15.615], [2.884, 5.856, 22.882], [9.889, 9.729, 21.425], [8.134, 1.892, 22.52], [2.577, 4.682, 19.313], [8.135, 7.141, 22.517], [1.076, 0.518, 18.741], [2.05, 8.258, 16.256], [0.03, 3.365, 16.388], [4.636, 1.894, 22.514], [4.635, 3.359, 21.125], [4.496, 2.025, 17.37], [6.319, 4.984, 19.302], [9.886, 8.294, 22.952], [4.757, 7.116, 17.267], [7.882, 1.135, 18.866], [6.384, 8.296, 22.939], [4.449, 5.632, 18.628], [4.636, 7.146, 22.509], [10.397, 7.54, 18.102], [6.384, 3.046, 22.949], [7.168, 9.84, 19.019], [1.132, 3.356, 21.124], [9.883, 5.852, 22.888], [8.142, 8.606, 21.127], [0.433, 6.939, 15.989], [9.881, 4.476, 21.417], [9.882, 3.044, 22.945], [7.775, 7.307, 17.906], [10.078, 4.877, 19.272], [8.122, 5.602, 18.746], [2.882, 4.477, 21.417], [9.585, 8.513, 15.837], [2.889, 8.295, 22.938], [3.505, 8.745, 17.546], [9.889, 0.603, 22.896], [0.915, 3.527, 18.152], [2.635, 9.794, 19.17], [2.883, 3.045, 22.944], [2.889, 9.728, 21.413], [8.141, 0.63, 20.939], [4.637, 5.881, 20.932], [1.332, 5.519, 17.202], [1.134, 1.892, 22.516], [2.89, 0.604, 22.881], [0.215, 8.934, 13.31], [0.464, 10.438, 16.992], [6.183, 1.977, 18.388], [7.881, 1.417, 15.228], [6.386, 4.477, 21.419], [8.132, 3.352, 21.125], [1.133, 7.143, 22.516], [10.151, 2.088, 18.853], [4.279, 0.022, 17.036], [8.133, 5.88, 20.935], [1.284, 6.453, 19.013], [4.323, 4.073, 17.448], [2.355, 2.074, 18.081], [1.131, 0.634, 20.935], [9.848, 9.915, 19.326], [6.392, 9.728, 21.414], [8.893, 8.946, 17.798], [2.701, 4.796, 11.507], [6.922, 7.397, 14.768], [8.473, 0.45, 11.63], [3.71, 5.458, 14.984], [3.04, 7.256, 19.026], [8.211, 0.434, 16.95]]}, "structure_after_r2SCAN": {"cell_angstrom": [10.5, 10.5, 28.0], "elements": "O O Si O O O O Si O O O Si O O O Si O Si Si O O O O O O O Si O Si Si O O O Si O O Si O Si O Si O O O O Si O O Si O Si O O O O Si O O Si O O Si Si O O Si Si O Si Si O O O O Hf O O O O O O O O O Hf Hf O Hf Hf O O Hf O Hf O O O Hf O Hf Hf O O O O O O Hf Hf O O O Hf Hf O O Hf O Hf O O Hf O O O Hf O O O O Hf Hf O Hf O O O Hf O O O O Hf Hf Cs Cs Cs Cs O O", "tags": "100010011000011001001011001001101010111110011001111100111000010011110011221211122212221211122112112121212221221112121211222212211112221121112121111111", "positions_angstrom": [[6.425, 9.019, 9.725], [10.329, 9.98, 5.273], [3.38, 1.358, 5.976], [6.757, 5.049, 8.17], [0.788, 10.137, 9.786], [6.169, 8.656, 5.473], [4.841, 9.188, 7.655], [3.518, 8.489, 11.766], [5.444, 4.055, 12.87], [3.032, 5.545, 5.048], [8.821, 7.913, 5.349], [7.364, 7.682, 6.016], [7.902, 3.769, 6.201], [8.263, 7.034, 9.966], [2.706, 1.934, 9.836], [0.332, 0.782, 6.092], [10.494, 8.426, 7.381], [4.088, 2.032, 8.997], [10.331, 9.633, 8.471], [9.469, 2.91, 8.197], [9.406, 4.636, 10.428], [4.723, 3.605, 8.797], [5.489, 5.48, 10.547], [5.106, 0.801, 9.406], [10.488, 4.592, 6.493], [1.016, 7.548, 5.082], [10.2, 3.575, 9.509], [3.54, 8.05, 5.71], [9.413, 3.357, 6.637], [6.381, 4.696, 11.743], [1.755, 0.878, 11.893], [0.295, 0.471, 7.695], [0.21, 2.272, 10.318], [10.304, 8.426, 5.751], [3.665, 9.815, 12.732], [1.853, 0.997, 5.656], [0.634, 7.8, 12.735], [4.515, 3.089, 15.239], [2.92, 0.726, 13.037], [6.565, 1.85, 13.986], [1.377, 1.09, 10.372], [9.912, 2.078, 5.769], [6.963, 6.157, 5.713], [6.828, 3.535, 10.56], [0.929, 4.525, 8.961], [3.625, 4.202, 5.814], [1.872, 6.428, 7.214], [4.454, 7.35, 12.27], [7.729, 8.286, 9.125], [3.826, 9.071, 10.192], [5.98, 4.396, 9.43], [1.926, 8.017, 11.744], [3.558, 1.579, 7.583], [3.666, 2.724, 5.125], [4.073, 1.883, 12.896], [4.988, 9.64, 9.242], [2.115, 0.823, 14.398], [4.324, 0.111, 5.509], [2.386, 6.914, 5.73], [5.187, 4.408, 6.182], [7.48, 7.823, 7.616], [8.905, 6.058, 11.109], [4.714, 9.126, 6.054], [2.556, 3.998, 7.038], [7.674, 5.608, 12.086], [8.338, 5.111, 15.624], [5.181, 2.683, 13.849], [10.094, 6.871, 11.785], [6.7, 4.818, 6.559], [1.29, 4.928, 7.449], [7.619, 4.22, 14.499], [8.86, 9.476, 9.093], [5.658, 6.708, 22.646], [0.408, 9.462, 20.885], [0.286, 10.62, 14.875], [0.399, 6.734, 20.694], [0.944, 6.91, 14.039], [9.552, 1.489, 14.018], [7.402, 5.285, 16.924], [3.912, 9.464, 20.873], [3.91, 1.489, 20.688], [5.658, 1.458, 22.641], [8.79, 6.553, 15.099], [2.155, 6.71, 22.64], [9.16, 10.582, 21.183], [7.406, 2.745, 22.278], [1.833, 5.497, 19.052], [7.406, 7.994, 22.275], [0.441, 1.355, 18.52], [1.439, 9.059, 15.987], [-0.978, 4.005, 16.083], [3.908, 2.747, 22.272], [3.906, 4.213, 20.883], [3.942, 2.812, 17.188], [5.62, 5.843, 19.058], [9.157, 9.147, 22.71], [4.11, 7.932, 17.098], [7.32, 1.93, 18.611], [5.655, 9.149, 22.697], [3.74, 6.439, 18.434], [3.907, 7.999, 22.267], [9.766, 8.334, 17.803], [5.655, 3.899, 22.707], [6.609, 10.64, 18.619], [0.403, 4.21, 20.882], [9.155, 6.705, 22.646], [7.414, 9.459, 20.885], [-0.146, 7.672, 15.674], [9.153, 5.329, 21.175], [9.154, 3.897, 22.703], [7.138, 8.155, 17.608], [9.329, 5.68, 19.002], [7.401, 6.474, 18.486], [2.154, 5.33, 21.175], [9.121, 9.379, 15.569], [2.161, 9.148, 22.696], [2.854, 9.545, 17.377], [9.161, 1.456, 22.654], [0.146, 4.317, 17.852], [1.943, 10.612, 18.96], [2.155, 3.898, 22.702], [2.16, 10.581, 21.172], [7.413, 1.483, 20.697], [3.909, 6.734, 20.69], [0.531, 6.211, 16.921], [0.406, 2.745, 22.274], [2.162, 1.457, 22.639], [0.009, 9.176, 13.278], [0.076, 11.384, 16.665], [5.639, 2.826, 18.166], [8.234, 2.384, 15.085], [5.658, 5.33, 21.177], [7.404, 4.206, 20.883], [0.404, 7.996, 22.274], [9.414, 2.901, 18.59], [3.69, 0.8, 16.974], [7.405, 6.733, 20.694], [0.563, 7.204, 18.761], [3.682, 4.842, 17.298], [1.614, 2.953, 17.841], [0.403, 1.487, 20.694], [9.208, 10.752, 19.044], [5.664, 10.582, 21.172], [8.295, 9.768, 17.497], [2.609, 4.927, 11.553], [6.203, 8.646, 14.671], [8.126, 0.594, 11.668], [3.621, 6.065, 14.818], [2.294, 8.057, 18.768], [7.833, 1.29, 16.705]]}, "run_times": ["melt and quench of 2 cells with the learned potential PET-MAD, 64 runs (150 atoms): 2,106 to 4,467 s each on 4 vCPUs (AMD EPYC, Intel Xeon).", "r²SCAN relaxation, 127 runs (150 atoms): 109 to 1,030 s each on 16 vCPUs (AMD EPYC, Intel Xeon).", "HSE06 single point, 4 runs (150 atoms): 405 to 669 s each on 16 vCPUs (AMD EPYC, Intel Xeon)."]}